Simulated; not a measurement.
{"formula": "ZrTaCo2", "space_group": "P2_1/m", "property": "relaxed structure and formation energy", "method": {"name": "r²SCAN", "program": "dft", "known_error": "On magnetic metals in our tests, it missed measured formation enthalpies by 0.08 eV per atom and volumes by 2% on average. Its competing phases and elements may have used any of our builds. Put on one zero, their energies agreed within 0.13 meV per atom in nine of ten, but about one magnetic run in fifty ended in another state."}, "notes": ["A learned potential took the relaxation's first steps, and DFT finished it. No distortion of lower symmetry was looked for, except any that an order of spins or orbitals brings, so the crystal may be unstable against one.", "The values with spin–orbit coupling rest on a further run, with no atom moved and the spins started along c. All the others leave it out.", "The hull is built from a list of measured and predicted phases of these elements, in the same method. Most of those were relaxed by a learned potential and then loosely by DFT, which in a few left the potential's cell as it was.", "In our tests the cohesive energies of 22 transition metals missed by 0.4 eV per atom on average, and a compound carries its elements' errors in proportion.", "The states at the Fermi level are averaged over about 0.1 eV.", "A label such as Co1 counts that element's sites, in the structure's order.", "The formation energy is relative to ω-Zr (lower in r²SCAN than its usual form), bcc Ta and ferromagnetic fcc Co (lower in r²SCAN than its usual form).", "Our list of phases has no other structure of this formula, so none was compared.", "r²SCAN puts the magnetic metals Cr, Fe and Co too low in energy beside many of their compounds, so one that has been made can seem unstable, most of all where that element is among its competing phases. In our tests, the formation energies of CoSb, Co₂P, Zr₂Co, HfCo₂, FeGe, FeSi and Cr₃Si lay about 0.1 to 0.2 eV per atom above measured ones, but those of Pt's alloys with Cr or Fe (CrPt₃, FePt, FePt₃ and Fe₃Pt) lay about as far below.", "r²SCAN can give a metal moments that are too large, or that the real one lacks, and can choose the wrong order."], "structure": {"cell": {"a": 4.988, "b": 4.065, "c": 6.218, "beta": 105.11}, "sites": [["Zr", "2e", 0.2188, 0.25, 0.4347], ["Ta", "2e", 0.2203, 0.25, 0.9392], ["Co", "2e", 0.6696, 0.25, 0.2677], ["Co", "2e", 0.6832, 0.25, 0.8104]], "relaxed_in": "r²SCAN", "before_relaxation": {"source": "a calculated one from the Alexandria database", "space_group": "P2_1/m", "cell": {"a": 5.058, "b": 3.989, "c": 6.4, "beta": 107.54}, "sites": [["Zr", "2e", 0.2189, 0.25, 0.428], ["Ta", "2e", 0.2159, 0.25, 0.9322], ["Co", "2e", 0.6705, 0.25, 0.2683], ["Co", "2e", 0.6829, 0.25, 0.818]]}}, "values": {"formation_energy_eV_per_atom": -0.178, "energy_above_hull_meV_per_atom": 85, "cohesive_energy_eV_per_atom": 5.95, "band_gap_eV": 0.0, "states_at_fermi_level_per_eV_per_atom": 0.69, "unenhanced_sommerfeld_coefficient_mJ_per_K2_per_mol_of_atoms": 1.63, "density_g_per_cm3": 10.64, "volume_Å3_per_atom": 15.21, "magnetic_order": "antiferromagnetic", "kind_of_order_is_decided_in_this_method": true, "net_moment_μB_per_formula_unit": 0.0, "formation_energy_with_spin_orbit_eV_per_atom": -0.183, "band_gap_with_spin_orbit_eV": 0.0, "states_at_fermi_level_with_spin_orbit_per_eV_per_atom": 0.69, "dimensions_of_bonding": 3, "is_polar": false, "nearest_neighbours_Å": {"Ta–Co": 2.53, "Zr–Co": 2.66}, "neighbours": {"Zr": "7 Co (3 at 2.66, 3 at 2.71 and 1 at 2.83 Å), 4 Ta (1 at 3.08, 1 at 3.14 and 2 at 3.42 Å) and 4 Zr (2 at 3.24 and 2 at 3.39 Å)", "Ta": "7 Co at 2.53 to 2.63 Å, 4 Zr (1 at 3.08, 1 at 3.14 and 2 at 3.42 Å) and 4 Ta (2 at 3.22 and 2 at 3.37 Å)", "Co1": "3 Ta (2 at 2.54 and 1 at 2.61 Å), 3 Co (2 at 2.65 and 1 at 2.86 Å) and 4 Zr (1 at 2.66 and 3 at 2.71 Å)", "Co2": "4 Ta (2 at 2.53, 1 at 2.59 and 1 at 2.63 Å), 3 Co (2 at 2.65 and 1 at 2.86 Å) and 3 Zr (2 at 2.66 and 1 at 2.83 Å)"}, "lowest_mixture_of_other_formulas": [{"formula": "TaCo", "space_group": "Pm-3m", "share_of_atoms": 0.5, "formation_energy_eV_per_atom": -0.207, "structure_is_from": "the Materials Project"}, {"formula": "ZrCo", "space_group": "Pm-3m", "share_of_atoms": 0.5, "formation_energy_eV_per_atom": -0.318, "structure_is_from": "the Materials Project"}], "energy_above_that_mixture_meV_per_atom": 85}, "notes_on_the_results": {"notes": ["The relaxed crystal is itself among the listed phases, one from Alexandria."]}, "run_times": {"relaxation_and_ground_state": ["The learned potential PET-OMat, first guess at the structure, which DFT may not use (8 atoms): 12 s on 4 vCPUs (AMD EPYC).", "r²SCAN single point, 8 runs (8 atoms): from 10 s (72 k-points, spin-polarised) to 50 s (720 k-points) on 4 vCPUs (Intel Xeon), summing to 3.3 min.", "r²SCAN single point, 26 runs (spin-polarised): from 7 s (8 atoms, 360 k-points, light settings) to 73 s (16 atoms, 180 k-points, light settings) on 16 vCPUs, summing to 12 min.", "r²SCAN relaxation, 2 runs (8 atoms): 37 s (300 k-points, 9 steps) and 41 s (720 k-points, 5 steps) on 4 vCPUs (Intel Xeon 6975P-C).", "r²SCAN relaxation, 7 runs (spin-polarised): from 13 s (8 atoms, 300 k-points, 6 steps) to 1.9 min (8 atoms, 704 k-points, 6 steps) on 16 vCPUs, summing to 4.4 min.", "r²SCAN single point, 11 runs (spin-polarised, light settings): from 71 s (8 atoms, 360 k-points) to 6.0 min (16 atoms, 200 k-points) on 16 vCPUs, summing to 27 min.", "r²SCAN single point with band energies (8 atoms, 704 k-points, bands at 504 k-points, spin-polarised): 35 s on 16 vCPUs (AMD EPYC).", "r²SCAN single point with density of states (8 atoms, 160 k-points, 1,280-point k-mesh for the density of states, spin-polarised): 37 s on 16 vCPUs (Intel Xeon).", "r²SCAN+SOC single point with density of states (8 atoms, 160 k-points, 1,280-point k-mesh for the density of states): 90 s on 16 vCPUs (AMD EPYC).", "Together these used 13 vCPU-hours."]}}